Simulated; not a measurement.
{"material": "amorphous La₀.₆Al₀.₄O₁.₅ on InGaSb₂", "family": "amorphous insulators on silicon, germanium and other cubic channels", "design": {"channel": "InGaSb2", "host": "La", "guest": "Al", "share": 0.4, "nitrogen": 0}, "what": "one cell of amorphous La₀.₆Al₀.₄O₁.₅", "formula": "Al16La24O60", "method": "Quenched from the melt with the learned potential PET-MAD, which also gave the vibrations, and relaxed with its cell in r²SCAN (our DFT code). The gap with vibrations is from one snapshot, so its difference from the gap at rest is noisy. A gap is at Γ. It passes over one filled level for every 20 anions, and up to as many empty ones that are spread over fewer than ten atoms. The optical permittivity is from r²SCAN in VASP.", "check_against_measurements": {"summary": "This method failed its check, against internal photoemission from one group on 12 channels and photoemission from seven groups on silicon. Between channels, a change in the insulator's conduction edge over the channel's valence edge was 0.68 eV off (root mean square), where 0.5 was allowed and predicting no change gives 0.70. A change of insulator was 0.69 eV off for electrons, against 0.64, and 0.87 for holes, against 0.92. Without silica, both were about twice as far off as predicting no change. Against internal photoemission, the conduction edges of insulators other than silica lay 0.5 eV too low on silicon, on average, and 0.5 eV too high on germanium. Barriers for holes were 0.7 eV too high on average, and Al₂O₃'s and HfO₂'s on silicon 0.9 to 2.3 eV too high. Nine of the alloy channels weren't compared, SiGe among them. The channel's gap, which the barrier for electrons subtracts, is unchecked, as are the density, the permittivity and the bonds.", "properties": {}}, "caveats": ["By our own rule, a cell is partly crystallised if its cations' strongest Bragg peak is over half a perfect crystal's. Glassy ones have 0.15 to 0.4 of it, and some lie between.", "The hybrid's gaps of these glasses can miss those of real films by about 2 eV either way. Silica's is 9.9 eV against a measured 8.9 (Afanas'ev and Stesmans, 2000)."], "quench_ps": 14.4, "partly_crystallised": false, "density_g_cm3": 5.1, "optical_permittivity_zz": 3.566, "gap_ev": {"r2scan": 4.304, "hse06": 5.32, "dielectric_dependent_pbe0": 6.327, "dielectric_dependent_pbe0_with_vibrations": 6.048}, "cations": {"Al": {"anions_around": 4.062, "median_bond_angstrom": 1.763}, "La": {"anions_around": 6.833, "median_bond_angstrom": 2.481}}, "largest_force_left_ev_angstrom": 0.035, "structure_from_learned_potential": {"lattice_angstrom": [[11.5, 0.0, 0.0], [0.0, 11.5, 0.0], [0.0, 0.0, 11.5]], "sites_fractional": [["O", 0.4873, 0.3236, 0.5875], ["La", 0.4812, 0.202, 0.4149], ["O", 0.4614, 0.7438, 0.8501], ["O", 0.829, 0.3296, 0.7414], ["La", 0.587, 0.5559, 0.8303], ["La", 0.1558, 0.7368, 0.1239], ["O", 0.8929, 0.57, 0.7032], ["La", 0.2678, 0.9718, 0.4949], ["O", 0.7718, 0.1537, 0.1791], ["O", 0.9889, 0.4031, 0.9163], ["Al", 0.8154, 0.4508, 0.6475], ["O", 0.415, 0.9461, 0.0027], ["La", 0.9225, 0.1199, 0.5887], ["O", 0.1986, 0.0614, 0.92], ["O", 0.5071, 0.494, 0.0653], ["Al", 0.8433, 0.379, 0.8878], ["Al", 0.8468, 0.1633, 0.0443], ["La", 0.5269, 0.0317, 0.1581], ["O", 0.7728, 0.2749, 0.9742], ["Al", 0.6462, 0.0015, 0.6651], ["O", 0.414, 0.8347, 0.5099], ["O", 0.4146, 0.0187, 0.3305], ["La", 0.1413, 0.0719, 0.12], ["Al", 0.0183, 0.9177, 0.3763], ["O", 0.7602, 0.0801, 0.7322], ["O", 0.6452, 0.8727, 0.2098], ["O", 0.0473, 0.887, 0.0448], ["O", 0.2159, 0.3457, 0.9413], ["O", 0.0791, 0.3664, 0.3894], ["La", 0.6774, 0.3689, 0.1487], ["La", 0.8576, 0.914, 0.1594], ["O", 0.6438, 0.0719, 0.3668], ["Al", 0.1154, 0.6868, 0.3926], ["O", 0.2422, 0.1891, 0.4496], ["O", 0.4008, 0.5063, 0.7658], ["O", 0.5436, 0.1008, 0.6143], ["O", 0.8636, 0.4362, 0.4989], ["O", 0.872, 0.207, 0.407], ["O", 0.2044, 0.2611, 0.1951], ["La", 0.8679, 0.6235, 0.3103], ["La", 0.0929, 0.2248, 0.8403], ["Al", 0.6031, 0.8038, 0.8238], ["Al", 0.9263, 0.3489, 0.382], ["O", 0.893, 0.4048, 0.2415], ["O", 0.894, 0.8345, 0.3467], ["O", 0.9962, 0.6653, 0.4859], ["La", 0.8816, 0.6656, 0.9218], ["O", 0.2545, 0.1471, 0.6889], ["La", 0.1109, 0.8933, 0.8322], ["La", 0.3517, 0.7162, 0.6566], ["O", 0.6588, 0.3088, 0.3516], ["O", 0.8382, 0.7136, 0.1232], ["O", 0.7091, 0.6809, 0.45], ["O", 0.0429, 0.9788, 0.5136], ["O", 0.7178, 0.9174, 0.5639], ["O", 0.1501, 0.8323, 0.3594], ["O", 0.2481, 0.3896, 0.6162], ["La", 0.2123, 0.5444, 0.8842], ["Al", 0.8501, 0.9978, 0.832], ["O", 0.0548, 0.2641, 0.6266], ["O", 0.3343, 0.3873, 0.3638], ["O", 0.2255, 0.6083, 0.4573], ["Al", 0.3992, 0.5739, 0.1467], ["O", 0.649, 0.7111, 0.7119], ["O", 0.5074, 0.2296, 0.1746], ["La", 0.5884, 0.8728, 0.4152], ["O", 0.2661, 0.5181, 0.1027], ["Al", 0.3459, 0.5339, 0.402], ["La", 0.0636, 0.4126, 0.1156], ["O", 0.0157, 0.0142, 0.2585], ["La", 0.3794, 0.3194, 0.0459], ["O", 0.4787, 0.2283, 0.8806], ["O", 0.0714, 0.6192, 0.2621], ["O", 0.7578, 0.5001, 0.9307], ["La", 0.0743, 0.5055, 0.5876], ["O", 0.984, 0.0579, 0.7841], ["O", 0.2675, 0.8986, 0.6985], ["Al", 0.3846, 0.8002, 0.9714], ["O", 0.41, 0.7199, 0.0989], ["La", 0.3834, 0.054, 0.8117], ["O", 0.6638, 0.4632, 0.6548], ["O", 0.4372, 0.5899, 0.2938], ["O", 0.6765, 0.74, 0.9412], ["O", 0.9977, 0.1916, 0.0479], ["O", 0.8817, 0.8476, 0.8025], ["La", 0.6282, 0.6921, 0.1299], ["Al", 0.7439, 0.1778, 0.3292], ["La", 0.6181, 0.5017, 0.4467], ["Al", 0.2104, 0.3007, 0.3441], ["O", 0.0575, 0.6094, 0.007], ["Al", 0.2032, 0.2457, 0.5887], ["O", 0.2419, 0.7606, 0.9345], ["O", 0.1661, 0.6368, 0.7153], ["O", 0.8189, 0.0278, 0.978], ["O", 0.6863, 0.5406, 0.2493], ["La", 0.8296, 0.7505, 0.6014], ["Al", 0.3924, 0.4321, 0.6315], ["O", 0.5782, 0.9456, 0.7884], ["La", 0.6139, 0.2564, 0.7332], ["O", 0.4307, 0.5458, 0.5318]]}, "structure_after_r2scan": {"lattice_angstrom": [[11.705, -0.045, 0.486], [-0.045, 11.884, -0.359], [0.486, -0.359, 11.092]], "sites_fractional": [["O", 0.4786, 0.3267, 0.5763], ["La", 0.462, 0.2322, 0.3775], ["O", 0.4816, 0.774, 0.8178], ["O", 0.8278, 0.3195, 0.736], ["La", 0.5792, 0.5459, 0.8461], ["La", 0.1551, 0.7349, 0.104], ["O", 0.9062, 0.5514, 0.7175], ["La", 0.2579, 0.9747, 0.5035], ["O", 0.7549, 0.1458, 0.2051], ["O", 0.9833, 0.3875, 0.9223], ["Al", 0.8168, 0.4449, 0.6591], ["O", 0.4218, 0.95, 0.9987], ["La", 0.9224, 0.1202, 0.5887], ["O", 0.1889, 0.0615, 0.9215], ["O", 0.5003, 0.4811, 0.0462], ["Al", 0.8406, 0.3636, 0.8904], ["Al", 0.8411, 0.1587, 0.0665], ["La", 0.555, 0.0387, 0.1227], ["O", 0.7819, 0.2646, 0.9903], ["Al", 0.6642, 0.9849, 0.6962], ["O", 0.4075, 0.8481, 0.4995], ["O", 0.4499, 0.0439, 0.3209], ["La", 0.132, 0.075, 0.1311], ["Al", 0.0227, 0.9064, 0.3804], ["O", 0.764, 0.0876, 0.7346], ["O", 0.645, 0.8978, 0.2274], ["O", 0.0491, 0.8888, 0.0553], ["O", 0.2131, 0.3334, 0.9263], ["O", 0.0754, 0.3748, 0.3832], ["La", 0.6653, 0.3803, 0.1383], ["La", 0.8585, 0.9135, 0.1742], ["O", 0.6407, 0.1358, 0.4578], ["Al", 0.1205, 0.6825, 0.3788], ["O", 0.2408, 0.2047, 0.4309], ["O", 0.3973, 0.5167, 0.7642], ["O", 0.5346, 0.0403, 0.6663], ["O", 0.8628, 0.4471, 0.5026], ["O", 0.8671, 0.2267, 0.416], ["O", 0.2047, 0.2662, 0.1807], ["La", 0.8689, 0.6241, 0.2966], ["La", 0.0788, 0.2089, 0.849], ["Al", 0.6301, 0.7857, 0.8375], ["Al", 0.9249, 0.3585, 0.3815], ["O", 0.8958, 0.4102, 0.2412], ["O", 0.9018, 0.825, 0.3536], ["O", 0.0024, 0.6645, 0.4834], ["La", 0.8665, 0.6533, 0.9178], ["O", 0.271, 0.1375, 0.658], ["La", 0.0938, 0.8894, 0.8379], ["La", 0.3457, 0.7259, 0.6548], ["O", 0.653, 0.3296, 0.3449], ["O", 0.8226, 0.7231, 0.1297], ["O", 0.7323, 0.663, 0.46], ["O", 0.044, 0.9652, 0.5254], ["O", 0.7239, 0.9087, 0.5702], ["O", 0.1501, 0.8235, 0.3406], ["O", 0.2437, 0.3901, 0.6254], ["La", 0.1988, 0.5217, 0.8611], ["Al", 0.8315, 0.984, 0.8438], ["O", 0.0629, 0.2448, 0.6351], ["O", 0.3289, 0.398, 0.342], ["O", 0.2276, 0.6137, 0.4433], ["Al", 0.3927, 0.5768, 0.1152], ["O", 0.6947, 0.6846, 0.7349], ["O", 0.5062, 0.2322, 0.1562], ["La", 0.5762, 0.9415, 0.4383], ["O", 0.2634, 0.5235, 0.0709], ["Al", 0.35, 0.5408, 0.3855], ["La", 0.0659, 0.4139, 0.115], ["O", 0.0102, 0.0149, 0.2833], ["La", 0.3717, 0.3169, 0.0293], ["O", 0.4756, 0.2236, 0.8583], ["O", 0.0774, 0.6096, 0.2462], ["O", 0.7491, 0.4797, 0.9358], ["La", 0.0732, 0.513, 0.5778], ["O", 0.969, 0.0472, 0.7937], ["O", 0.2531, 0.9025, 0.6927], ["Al", 0.3936, 0.8075, 0.9538], ["O", 0.4145, 0.7141, 0.0669], ["La", 0.3702, 0.051, 0.8067], ["O", 0.665, 0.4473, 0.6674], ["O", 0.4257, 0.6015, 0.2652], ["O", 0.651, 0.7145, 0.967], ["O", 0.9897, 0.182, 0.0671], ["O", 0.8902, 0.8373, 0.8184], ["La", 0.6085, 0.7076, 0.1711], ["Al", 0.735, 0.2047, 0.3555], ["La", 0.6325, 0.504, 0.4651], ["Al", 0.2068, 0.3113, 0.3345], ["O", 0.0496, 0.6168, 0.9865], ["Al", 0.2094, 0.2463, 0.5874], ["O", 0.2548, 0.7742, 0.9136], ["O", 0.172, 0.6356, 0.7052], ["O", 0.8076, 0.0246, 0.0007], ["O", 0.679, 0.5479, 0.248], ["La", 0.8403, 0.755, 0.5974], ["Al", 0.3868, 0.4379, 0.6255], ["O", 0.6757, 0.9233, 0.834], ["La", 0.6086, 0.2385, 0.6914], ["O", 0.4267, 0.5435, 0.5186]]}, "run_times": ["r²SCAN and HSE06 on the channel's crystal in our DFT code (8 atoms): 296 s on 16 vCPUs (Intel Xeon).", "melt, quench and vibrations of the glass with PET-MAD, 6 runs (100 atoms): 806 to 864 s each on 4 vCPUs (Intel Xeon).", "r²SCAN relaxation of the glass in our DFT code, 6 runs (100 atoms): 93 to 363 s each on 16 vCPUs (AMD EPYC, Intel Xeon).", "levels of the glass in our DFT code, once with HSE06 and twice with dielectric-dependent PBE0, 6 runs (100 atoms): 216 to 385 s each on 16 vCPUs (AMD EPYC).", "melt and quench of the insulator on the channel with PET-MAD, 10 runs (265 atoms): 784 to 1,376 s each on 16 vCPUs (AMD EPYC, Intel Xeon).", "r²SCAN relaxation of the stack in our DFT code, 10 runs (265 atoms): 485 to 908 s each on 16 vCPUs (AMD EPYC, Intel Xeon)."]}